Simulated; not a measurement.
{"formula": "C", "crystal": "diamond", "space_group": "Fd-3m", "property": "how much a point defect lowers the lattice thermal conductivity", "of": {"defect": "Zn between the atoms", "charge": -1, "unpaired_electrons": 1, "masses_amu": {"Zn": 65.4}, "1e20_per_cm3_as_percent_of_the_atoms": 0.056}, "series": ["Defects between the atoms in diamond, at a charge of −1, as scatterers of heat", "Zn between the atoms in diamond, at each charge, as a scatterer of heat", "Zn between the atoms in different crystals, at a charge of −1, as a scatterer of heat"], "method": {"programs": "VASP 6.6.1 for the forces, phono3py 4.13 for three-phonon scattering and the Boltzmann equation, FourPhonon 1.3 for four-phonon scattering, and our own scripts for the sum over the three lowest branches, isotope scattering (by Tamura's formula), relaxations, force constants and T-matrix", "steps": ["The defect's spin and starting structure were taken from a separate search of ours in VASP, among several structures. ", "It was relaxed in r²SCAN in supercells of 64 and 216 sites, and from r²SCAN's structure in HSE06 and in PBEsol in 64, each at that method's own lattice constants, in a uniform background charge, with its spin held. Since one k-point can distort a defect in the small supercell, r²SCAN relaxed it there with 4 symmetric ones, and the force that one alone then leaves was taken out of the other two methods' relaxations. Its distances and stretching constants are given for the large supercell in r²SCAN, and for the small one in the other two. ", "In each of those, force constants were calculated for the guest and its first neighbours, and for any far-moved or spin-bearing atoms and their neighbours, by moves of ±0.02 Å, with symmetry used for equivalent atoms. In r²SCAN's small supercell that was done for the nearest 21 atoms, out to about the second neighbours, and every method takes the outer ones' part from there. HSE06 and PBEsol take the change from the small supercell to the large one from r²SCAN. Further out, to about 7 Å, the change in the force constants comes from the defect's strain and the pure crystal's third-order constants.", "Each phonon's rate of scattering is the T-matrix's, which holds to all orders for one defect in an endless crystal (after Mingo and others, 2010). It's averaged over the defect's orientations, multiplied by the concentration, and added to the phonon's other rates. A rate that is given for a frequency is a weighted mean over the phonons within about 12% of it, each scaled to it as the fourth power (or within about 20% and as the square, for the pure crystal's). So near a sharp resonance it can be far from the rate at that very frequency. Mass and bonds interfere, so their separate parts don't add up to the whole. A resonance here is a frequency at which one scattering channel's phase shift rises through an odd multiple of π/2, where that channel scatters as strongly as it can. It may be sharp or very broad, and is counted only if the shift goes on by at least 0.1π before it falls back. The shifts are found with the crystal's spectrum smoothed over about 0.2% of its highest frequency, so a resonance that needs a sharper feature of that spectrum, such as a flat band's edge, isn't counted. In 200 tests on coarser grids of frequencies and wavevectors, 96% gave the same result within 3%. In the others the lowest resonance moved by up to 60%, or was found on only one grid.", "The pure crystal was relaxed in each method, at 0 K and with no thermal expansion. HSE06's was relaxed in r²SCAN with the hybrid's change in the forces and stress added, as found in a supercell of 64 atoms.", "Its harmonic force constants come from moving each atom by ±0.02 Å, in r²SCAN in a supercell of 216 atoms. HSE06's and PBEsol's are those, plus the method's own difference from r²SCAN in 64 atoms. Each supercell has one k-point, away from Γ, and a cutoff of 420 eV.", "Its third- and fourth-order constants were fitted to the forces in small, randomly shaken supercells, in r²SCAN and in PBEsol. HSE06 has no fit of its own. It takes r²SCAN's, with the third order multiplied by 1.06, the ratio of the two methods' cubic forces in one shaken supercell.", "The conductivity is the lattice's alone, with three-phonon, four-phonon and natural isotope scattering, and is a mean over directions unless one is named. Relaxation times were summed over a mesh of 29,791 wavevectors, except in the three lowest branches, which our own script summed over 6,000 distinct ones that crowd towards Γ. There the three- and four-phonon rates are interpolated, with the three-phonon ones near Γ calculated on meshes two and four times as fine. For longer waves than were calculated, both are taken to fall as the square of the frequency. What the full solution of the Boltzmann equation adds to the relaxation times' result was taken from a mesh of 9,261 wavevectors, and the tunnelling between branches was added."], "known_error": "This method missed our pass mark against measurements at 300 K. For 11 impurities that give few free carriers, r²SCAN's added thermal resistivity is typically off by a factor of 1.6, either way, where the mark was 1.5. The worst three are off by 2.5 to 3, and the conductivity itself typically by 22%. Of 21 pairs of their samples that differ clearly, 15 are in the right order. A twelfth impurity gave no result. No interstitial is in that check. It's much worse for dopants that give free carriers. For five in Si, 3C-SiC and GaN, the measured added resistivity is typically four times r²SCAN's, and can be far more, probably because the carriers' own scattering is left out. So these values aren't those of a crystal with that many free carriers. The change in the force constants is cut off beyond the nearest atoms, in every method alike. Against r²SCAN's own forces for a frozen sound wave, on ten dopants, that put the bonds' part of the scattering off by about 10% in the middle of the acoustic band, and by a typical factor of 1.5 (2.7 at worst) at the lowest frequencies tested, either way. Against published calculations of 12 defects, r²SCAN's added resistivity is within 40% for nine. For three shallow dopants it's about two to four times smaller than theirs, which we haven't explained."}, "structure": {"host": {"sites_in_r²SCAN": [["C", "8a", 0.125, 0.125, 0.125]], "origin_choice": 2, "starting_structure": "a measured one from the Crystallography Open Database"}, "the_guest's_place_in_r²SCAN_as_fractions_of_the_cell": [0.611, 0.128, 0.608], "nearby_atoms_in_r²SCAN_in_Å_from_the_guest_with_x_along_a_and_y_in_the_plane_of_a_and_b": [["Zn", 0.0, 0.0, 0.0], ["C", 1.1, -0.31, 1.34], ["C", -0.99, -1.08, -0.97], ["C", 1.11, 1.02, -0.96], ["C", -0.97, 1.03, 1.11], ["C", 0.86, -1.45, 0.87], ["C", -1.76, -0.05, -1.75], ["C", 0.09, 1.8, -1.75], ["C", -1.75, 1.8, 0.1], ["C", 1.86, 0.01, -1.75], ["C", 0.02, -1.86, -1.78], ["C", -1.76, 0.01, 1.87], ["C", -1.79, -1.86, 0.03], ["C", 1.89, 1.83, 0.04], ["C", 0.04, 1.84, 1.9], ["C", 1.85, -1.97, -0.03], ["C", -0.05, -2.0, 1.83]]}, "notes": {"on all the methods": ["These values are for this defect alone, spread at random, with no clusters or precipitates. The higher concentrations may be far more than the crystal can dissolve.", "A charged defect comes with free carriers or with other defects that balance its charge, and their own scattering is left out, as is any heat that carriers conduct. For a shallow dopant, the free carriers can scatter more than the dopant does.", "Scattering by the defect's spin, or by its hopping between equivalent distortions, is left out.", "Spin–orbit coupling is left out.", "In r²SCAN, the added resistivity at 1e20 per cm³ changes by 1.2% without the finest mesh of wavevectors, by relaxation times, and by 0.41% if the second neighbours' own force constants come from the strain alone.", "In the small supercell, one k-point leaves a force of up to 0.17 eV/Å in r²SCAN on the structure that was relaxed with several. So the defect feels its periodic images strongly there, and the other methods' differences from r²SCAN are less sure.", "The pure crystal's own force constants and scattering rates were calculated once beforehand, in 65 core-hours, which the runs below leave out.", "VASP prints its BRMIX warning once in a charged cell's first, rough run, since that starts from neutral atoms' density. That one is harmless."]}, "run_times": ["r²SCAN relaxation in VASP, 3 runs (65 to 217 atoms): 141 to 1,574 s each on 32 vCPUs (AMD EPYC, Intel Xeon).", "r²SCAN relaxation in VASP (65 atoms): 199 s on 16 vCPUs (AMD EPYC).", "r²SCAN force constants in VASP, 2 runs (65 atoms): 1,226 to 1,447 s each on 16 vCPUs (Intel Xeon).", "the change in the force constants, and the supercell's stability, 8 runs: 1 to 2 s each on 4 vCPUs (AMD EPYC, Intel Xeon).", "r²SCAN force constants in VASP, 12 runs (217 atoms): 892 to 1,722 s each on 32 vCPUs (AMD EPYC, Intel Xeon).", "the T-matrix, and the Boltzmann equation in phono3py, 3 runs: 307 to 389 s each on 16 vCPUs (AMD EPYC, Intel Xeon).", "the scattering's phase shifts, for any resonances, 3 runs: 70 to 85 s each on 16 vCPUs (AMD EPYC, Intel Xeon).", "HSE06 relaxation in VASP (65 atoms): 472 s on 16 vCPUs (AMD EPYC).", "HSE06 single point, with the orbitals' phases, in VASP (65 atoms): 167 s on 16 vCPUs (Intel Xeon).", "HSE06 force constants in VASP, 2 runs (65 atoms): 2,970 to 3,366 s each on 16 vCPUs (AMD EPYC).", "PBEsol relaxation in VASP (65 atoms): 116 s on 16 vCPUs (AMD EPYC).", "PBEsol force constants in VASP (65 atoms): 945 s on 16 vCPUs (AMD EPYC)."]}